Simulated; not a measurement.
{"material": "amorphous SiO₂/largely crystalline HfO₂ with an oxide layer of 75% Ta and 25% Sc", "family": "dipole layers between amorphous silica and largely crystalline hafnia", "design": {"dopant": "Sc", "codopant": "Ta", "share": 75}, "added_cations_1e14_per_cm2": {"Sc": 1.81, "Ta": 5.44}, "method": "Learned potentials made this structure. NEP89 quenched the two films, and PET-MAD relaxed them, and then, with every mass set to 25 u, melted the middle of the stack at 5000 K, held it at 3200 K for 4.5 ps, cooled it to 1400 K in 9 ps and then to 100 K, and relaxed it. r²SCAN at 500 eV (PAW, Γ point, dipole correction) then relaxed it for up to 12 steps, towards 0.12 eV/Å. Atoms tagged 0 stayed where the potentials put them, and those tagged 2 moved as one body. The undoped stacks' and crystalline oxides' values were calculated beforehand in the DFT code, with the same PAW files. A threshold shift is the vacuum step of a blank, which is the same stack with a layer of HfO₂, less this stack's.", "check_against_measurements": "This method missed its check: for six elements, differences between mean shifts were 0.32 V off, where 0.25 was allowed and predicting no change gives 0.44. That supports a large change's direction, and not its size. The other quantities are unchecked. Measured with Sc alone, in other stacks: −0.05 V for a whole film of its oxide, with fixed charge taken out (Adachi et al., ECS Transactions 11(4), 157, 2007).", "limits": "There is no silicon channel, gate metal or fixed charge, and the layer was put at the interface by hand. The potentials have no explicit long-range electrostatics. PET-MAD's energies favour large dipoles more than r²SCAN's do, so it probably exaggerates differences between layers. The slab's free faces can set its gap. The melt's height is fixed by an assumed volume for each oxide, which the added thickness mostly repeats.", "note": "This is one small glass. Its step scatters from glass to glass by 0.6 to 1.2 V, depending on the layer, so only the mean of many is a prediction. A state's shares are as the DFT code divides it among the atoms, and another division would give other shares.", "zero_of_the_shifts": "The blank only adds HfO₂ to HfO₂, which should shift nothing, yet its vacuum step lies 0.26 ± 0.05 V from that of the stack with no layer, for an unknown cause. So the zero of these shifts is unsure by about that much, and those from the blank were mostly more negative than the measured ones. This layer's mean shift is negative from the blank and positive from the stack with no layer, so the calculation doesn't show which way it moves a threshold.", "threshold_shift_of_all_cells_V": {"mean": -0.075, "standard_error": 0.071, "cells": 124, "mean_from_the_stack_with_no_layer": 0.193}, "r2SCAN": {"vacuum_step_hafnia_less_silica_eV": -1.967, "slab_gap_eV": 3.404, "highest_filled_state_shares": {"Si": 0.0, "O": 0.93, "Hf": 0.07, "Ta": 0.0, "Sc": 0.0}, "lowest_empty_state_shares": {"Si": 0.0, "O": 0.41, "Hf": 0.57, "Ta": 0.01, "Sc": 0.0}, "threshold_shift_V": 1.116, "largest_force_left_eV_per_angstrom": 0.071, "dopants": {"Sc": {"effective_coordination_number": 5.24, "oxygen_bond_angstrom": 2.081, "share_of_its_oxygens_on_Si": 0.2, "share_of_its_oxygens_on_Hf": 0.9}, "Ta": {"effective_coordination_number": 4.87, "oxygen_bond_angstrom": 1.937, "share_of_its_oxygens_on_Si": 0.46, "share_of_its_oxygens_on_Hf": 0.42}}, "Si_O_Si_bridges": 40, "oxygens_on_one_Si": 16, "O_O_bonds": 0}, "structure_from_the_learned_potentials": {"cell_angstrom": [10.5, 10.5, 29.0], "elements": "Si O Si O O O O O O Si O O O O Si Si O Si O Si O O O O Si O Si Si O O Si O O Si Si Si O O O Si O Si O O O Si Si Si Si O O O O O O O O O O O Si Si O O Si O O Si O O O O O O O Hf Hf O O Hf O O O Hf O O Hf O Hf O O Hf O Hf O O Hf Hf O O Hf O O Hf O O O O Hf Hf Hf O O O O O Hf O Hf O O O O O O O O Hf Hf O O O Hf Hf Hf O O O O O O Hf Hf O O O O Ta O O Ta Ta O Sc O O Ta O Sc Ta O Ta O O O O O O O O", "tags": "00010100001101010001111001111001111101100101001000011001000111011110001111212111112121212121211111221211212122221112212222211211122122121222122211111111111111111111111111", "positions_angstrom": [[9.522, 5.212, 6.242], [1.116, 10.161, 7.453], [8.882, 2.516, 6.235], [7.273, 0.908, 15.137], [2.77, 6.05, 5.41], [8.111, 2.438, 12.58], [8.828, 3.955, 5.458], [6.67, 3.954, 8.808], [2.35, 8.626, 5.528], [1.227, 9.735, 5.863], [0.813, 6.075, 11.757], [6.862, 6.082, 11.672], [7.623, 1.512, 5.968], [4.465, 8.386, 9.788], [9.323, 7.994, 6.182], [3.443, 4.506, 8.977], [2.025, 3.406, 5.147], [4.542, 7.228, 8.693], [2.175, 1.933, 7.198], [2.818, 0.817, 11.178], [8.366, 1.054, 10.391], [0.123, 1.18, 8.993], [3.358, 2.219, 11.812], [5.944, 7.46, 7.874], [6.15, 8.318, 6.494], [3.813, 10.16, 11.588], [8.402, 5.702, 11.148], [9.927, 7.919, 9.325], [2.688, 0.754, 9.561], [8.635, 5.38, 7.61], [1.447, 2.0, 5.741], [9.673, 0.185, 13.888], [6.111, 2.147, 10.74], [6.255, 0.084, 14.093], [6.34, 3.674, 16.089], [1.546, 4.702, 11.452], [1.71, 0.561, 5.02], [4.241, 3.146, 9.257], [5.355, 8.292, 12.234], [3.375, 7.465, 5.978], [9.518, 6.581, 5.4], [7.341, 1.47, 11.568], [7.717, 8.217, 6.074], [4.418, 5.759, 9.307], [3.365, 7.484, 7.603], [2.111, 4.739, 6.124], [1.258, 7.596, 11.478], [8.258, 4.146, 8.585], [6.875, 0.624, 7.134], [3.033, 4.495, 7.419], [9.944, 7.774, 7.688], [4.827, 0.795, 14.293], [0.577, 3.385, 11.636], [5.924, 9.937, 6.587], [8.842, 2.826, 7.833], [9.504, 9.391, 9.754], [4.935, 7.755, 5.523], [0.576, 4.932, 6.622], [10.242, 9.147, 5.494], [9.435, 5.013, 16.479], [9.193, 0.358, 9.199], [5.776, 2.672, 9.249], [5.98, 1.523, 8.127], [8.995, 6.932, 10.239], [4.095, 8.618, 11.324], [8.698, 4.446, 10.131], [0.957, 7.808, 9.894], [1.67, 0.915, 8.35], [10.326, 1.927, 5.864], [8.086, 10.448, 7.98], [2.173, 4.651, 9.964], [2.841, 7.707, 11.741], [2.718, 7.646, 18.824], [10.495, 6.99, 18.314], [1.56, 4.622, 23.976], [10.132, 8.059, 19.992], [8.565, 6.067, 22.445], [7.628, 7.036, 17.78], [8.547, 9.205, 19.985], [3.49, 1.649, 19.372], [5.205, 8.412, 19.145], [1.45, 5.494, 20.279], [6.808, 2.231, 21.97], [0.452, 3.684, 20.257], [1.554, 2.178, 23.913], [8.143, 8.247, 12.937], [3.309, 3.474, 23.552], [7.564, 3.736, 14.992], [6.81, 3.481, 23.556], [10.133, 6.911, 14.531], [5.063, 9.872, 23.972], [1.831, 5.937, 18.077], [10.307, 7.474, 21.954], [3.276, 8.879, 20.257], [1.636, 2.088, 20.021], [5.227, 7.565, 16.674], [8.876, 2.013, 14.347], [3.65, 8.702, 17.266], [6.813, 10.201, 22.159], [8.566, 9.879, 23.97], [6.684, 9.763, 19.604], [3.313, 4.945, 22.16], [7.522, 1.126, 19.269], [5.574, 6.265, 18.625], [10.31, 10.2, 22.148], [1.336, 9.093, 20.482], [3.308, 2.224, 21.964], [8.93, 6.36, 20.309], [5.063, 0.815, 22.45], [10.313, 8.728, 23.538], [1.561, 0.812, 22.437], [10.302, 2.228, 21.958], [4.959, 2.941, 19.668], [9.012, 3.636, 19.753], [3.359, 10.248, 16.073], [8.561, 2.186, 23.922], [5.063, 6.063, 22.449], [6.816, 2.737, 17.377], [3.315, 8.726, 23.542], [6.823, 7.479, 21.963], [3.317, 7.472, 21.96], [3.315, 10.197, 22.152], [5.057, 4.624, 23.98], [3.189, 10.213, 18.725], [7.498, 6.602, 14.894], [1.563, 7.431, 23.908], [0.508, 4.256, 18.301], [6.88, 3.016, 19.677], [3.958, 5.685, 15.872], [8.573, 7.435, 23.92], [6.812, 4.952, 22.166], [3.836, 5.458, 17.97], [8.561, 0.819, 22.444], [1.562, 6.058, 22.441], [8.953, 5.448, 18.503], [5.056, 2.181, 23.926], [5.043, 6.08, 20.433], [5.068, 7.432, 23.918], [8.562, 4.629, 23.977], [10.312, 4.946, 22.156], [4.992, 0.306, 20.388], [6.818, 8.729, 23.548], [10.309, 3.475, 23.548], [1.564, 9.872, 23.963], [2.647, 7.232, 16.337], [5.874, 5.136, 16.579], [4.945, 6.25, 14.094], [6.365, 7.105, 13.229], [1.432, 0.828, 12.046], [3.313, 2.072, 17.433], [3.653, 1.564, 15.642], [9.618, 8.782, 13.833], [9.563, 1.913, 16.383], [0.472, 3.532, 16.321], [7.02, 4.875, 18.945], [2.514, 4.367, 12.742], [1.786, 2.568, 12.872], [2.104, 4.758, 16.234], [7.935, 1.081, 17.165], [7.212, 8.16, 16.326], [0.476, 8.556, 12.501], [9.093, 5.383, 14.571], [8.839, 8.84, 15.715], [8.95, 5.362, 12.649], [10.234, 3.648, 14.374], [6.93, 9.733, 17.509], [4.884, 3.138, 15.511], [6.752, 0.279, 12.549], [2.054, 2.167, 14.795], [6.273, 9.004, 14.613]]}, "structure_after_r2SCAN": {"cell_angstrom": [10.5, 10.5, 29.0], "elements": "Si O Si O O O O O O Si O O O O Si Si O Si O Si O O O O Si O Si Si O O Si O O Si Si Si O O O Si O Si O O O Si Si Si Si O O O O O O O O O O O Si Si O O Si O O Si O O O O O O O Hf Hf O O Hf O O O Hf O O Hf O Hf O O Hf O Hf O O Hf Hf O O Hf O O Hf O O O O Hf Hf Hf O O O O O Hf O Hf O O O O O O O O Hf Hf O O O Hf Hf Hf O O O O O O Hf Hf O O O O Ta O O Ta Ta O Sc O O Ta O Sc Ta O Ta O O O O O O O O", "tags": "00010100001101010001111001111001111101100101001000011001000111011110001111212111112121212121211111221211212122221112212222211211122122121222122211111111111111111111111111", "positions_angstrom": [[9.522, 5.212, 6.242], [1.116, 10.161, 7.453], [8.882, 2.516, 6.235], [7.594, 0.768, 15.007], [2.77, 6.05, 5.41], [8.183, 2.393, 12.51], [8.828, 3.955, 5.458], [6.67, 3.954, 8.808], [2.35, 8.626, 5.528], [1.227, 9.735, 5.863], [0.857, 6.049, 11.662], [7.051, 6.101, 11.607], [7.623, 1.512, 5.968], [4.526, 8.415, 9.768], [9.323, 7.994, 6.182], [3.486, 4.506, 8.951], [2.025, 3.406, 5.147], [4.542, 7.228, 8.693], [2.175, 1.933, 7.198], [2.792, 0.757, 11.198], [8.405, 1.076, 10.309], [0.136, 1.201, 8.963], [3.418, 2.093, 11.882], [5.944, 7.46, 7.874], [6.15, 8.318, 6.494], [3.629, 9.987, 11.662], [8.565, 5.671, 11.095], [10.032, 7.933, 9.303], [2.684, 0.731, 9.573], [8.635, 5.38, 7.61], [1.447, 2.0, 5.741], [9.882, 0.123, 13.683], [6.134, 2.114, 10.736], [6.572, -0.046, 13.998], [6.723, 3.505, 15.958], [1.6, 4.676, 11.366], [1.71, 0.561, 5.02], [4.257, 3.143, 9.27], [5.447, 8.263, 12.217], [3.375, 7.465, 5.978], [9.518, 6.581, 5.4], [7.402, 1.44, 11.494], [7.717, 8.217, 6.074], [4.453, 5.759, 9.302], [3.365, 7.484, 7.603], [2.111, 4.739, 6.124], [1.433, 7.518, 11.365], [8.258, 4.146, 8.585], [6.875, 0.624, 7.134], [3.033, 4.495, 7.419], [9.944, 7.774, 7.688], [5.148, 0.654, 14.255], [0.658, 3.359, 11.494], [5.924, 9.937, 6.587], [8.842, 2.826, 7.833], [9.587, 9.398, 9.739], [4.935, 7.755, 5.523], [0.576, 4.932, 6.622], [10.242, 9.147, 5.494], [9.924, 4.848, 16.265], [9.23, 0.349, 9.154], [5.789, 2.663, 9.254], [5.98, 1.523, 8.127], [9.158, 6.903, 10.21], [4.158, 8.528, 11.317], [8.769, 4.407, 10.097], [1.088, 7.818, 9.808], [1.67, 0.915, 8.35], [10.326, 1.927, 5.864], [8.086, 10.448, 7.98], [2.193, 4.675, 9.881], [3.021, 7.434, 11.626], [3.48, 7.341, 18.564], [11.157, 6.781, 18.143], [2.294, 4.244, 23.758], [10.839, 7.834, 19.828], [9.299, 5.689, 22.228], [8.215, 6.852, 17.603], [9.312, 9.059, 19.85], [4.195, 1.351, 19.23], [6.065, 8.005, 19.342], [2.146, 5.12, 20.05], [7.542, 1.854, 21.752], [1.072, 3.362, 20.039], [2.288, 1.801, 23.695], [8.415, 8.189, 12.787], [4.043, 3.097, 23.334], [7.952, 3.604, 14.887], [7.544, 3.104, 23.338], [10.464, 6.832, 14.342], [5.797, 9.495, 23.754], [2.403, 5.622, 17.904], [11.041, 7.096, 21.737], [4.074, 8.54, 20.008], [2.319, 1.814, 19.779], [5.712, 7.578, 16.679], [9.121, 1.938, 14.163], [3.942, 8.469, 16.877], [7.547, 9.824, 21.941], [9.3, 9.501, 23.752], [7.393, 9.497, 19.493], [4.047, 4.568, 21.942], [8.139, 0.945, 19.082], [6.12, 6.012, 18.455], [11.044, 9.823, 21.931], [2.095, 8.763, 20.254], [4.042, 1.846, 21.746], [9.602, 6.116, 20.114], [5.797, 0.438, 22.232], [11.047, 8.35, 23.32], [2.295, 0.435, 22.22], [11.036, 1.85, 21.74], [5.582, 2.673, 19.579], [9.589, 3.402, 19.681], [3.405, 10.1, 15.827], [9.295, 1.808, 23.704], [5.797, 5.686, 22.231], [7.161, 2.505, 17.192], [4.048, 8.349, 23.324], [7.557, 7.102, 21.746], [4.051, 7.095, 21.742], [4.049, 9.82, 21.934], [5.791, 4.247, 23.762], [3.976, 9.873, 18.472], [7.855, 6.513, 14.764], [2.297, 7.053, 23.69], [0.955, 4.005, 18.111], [7.504, 2.806, 19.548], [4.402, 5.226, 15.68], [9.307, 7.058, 23.703], [7.546, 4.574, 21.949], [4.377, 5.138, 17.758], [9.295, 0.442, 22.226], [2.296, 5.681, 22.224], [9.545, 5.214, 18.34], [5.79, 1.804, 23.708], [5.699, 5.573, 20.231], [5.802, 7.054, 23.701], [9.296, 4.252, 23.759], [11.046, 4.568, 21.938], [5.686, 0.023, 20.186], [7.552, 8.351, 23.33], [11.042, 3.098, 23.33], [2.298, 9.495, 23.745], [3.103, 6.853, 16.105], [6.375, 5.014, 16.411], [5.302, 6.136, 14.021], [6.595, 7.133, 13.146], [1.376, 0.875, 12.009], [3.978, 1.805, 17.306], [3.916, 1.381, 15.5], [9.887, 8.744, 13.673], [9.921, 1.775, 16.19], [0.848, 3.294, 16.116], [7.637, 4.626, 18.671], [2.577, 4.34, 12.649], [1.778, 2.576, 12.849], [2.556, 4.403, 16.119], [8.348, 0.894, 17.001], [7.649, 7.991, 16.246], [0.784, 8.57, 12.386], [9.415, 5.34, 14.438], [9.226, 8.772, 15.563], [9.122, 5.225, 12.562], [10.626, 3.425, 14.129], [7.45, 9.548, 17.432], [5.199, 3.13, 15.339], [6.928, 0.168, 12.43], [2.305, 2.049, 14.75], [6.595, 8.88, 14.507]]}, "run_times": ["melt and quench of 2 cells with the learned potential PET-MAD, 64 runs (170 atoms): 2,195 to 5,505 s each on 4 vCPUs (AMD EPYC, Intel Xeon).", "r²SCAN relaxation, 126 runs (170 atoms): 146 to 971 s each on 16 vCPUs (AMD EPYC, Intel Xeon).", "HSE06 single point, 4 runs (170 atoms): 446 to 531 s each on 16 vCPUs (AMD EPYC)."]}